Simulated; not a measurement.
{"step": "SiBr2I* → SiBr2* + I*", "face": "tetragonal MoSi₂(110)", "about": "Part of a network of reactions for the thermal atomic layer deposition of MoSi2 on itself. The slab was cut from the crystal at rev-vdW-DF2's lattice (a = 3.215, c = 7.867 Å), and is 6.8 Å thick, with its lowest 50% of atoms held and Mo and Si outermost. In rev-vdW-DF2 its surface energy is 8% above that of the lowest face that was tried, (112), at chemical potentials midway between those of the film's equilibria with its two neighbouring solids. In rev-vdW-DF2's tests of this slab with Cl, CO and an adatom, a finer k-mesh than the energies' moved an energy of adsorption by up to 0.005 eV (0.2%), a wider cell (where the site was the same) by 0.007 eV (0.3%), and more held layers by 0.04 eV (2.1%), where the percentages are of those energies' mean size. The film is taken to be this form of the crystal, though it may grow in another, or be amorphous.", "method": "Plane-wave PAW DFT in our DFT code. rev-vdW-DF2 made the structures and vibrations, from starts that learned potentials proposed, and r²SCAN+rVV10, optB88-vdW and RPBE are single points on those structures. optB88-vdW is close kin to rev-vdW-DF2, so their agreement shows little, and RPBE has no dispersion, so it binds large fragments too weakly. A star marks what is adsorbed. Each fragment is alone in its cell on a clean face, where a film that grows is crowded and rough. Energies are electronic, with no zero-point energy unless they say so. The slab is Mo28Si56, with its lowest 42 atoms held, in a cell of 1.25 nm² by 25 Å, with a dipole correction. Its k-mesh is 2×2 shifted for structures and 3×3 for energies, which are extrapolated from a Gaussian smearing of 0.2 eV. Each energy had a search for lower electronic states. rev-vdW-DF2's also tested for a magnet, and the other methods have spin only where it found one. Wavenumbers are with the slab held still, so by the reduced mass the stretch of a bond to one of its atoms is too low, by up to about half where that atom is much the lighter. Reactants and products are each at their lowest found, and apart, from runs that aren't among those timed here. Atoms count as bonded within 1.22 times the sum of their covalent radii plus 0.1 Å, and hollows of different stacking aren't told apart.", "search": "The learned potential PET-MAD began 18 scans and 40 guesses with the bonds half made, and refined the lowest, which it also tried at 24 other places. Another learned potential climbed from 32 copies of the lowest tops. DFT tried 3 of the lowest paths, and a lower one may exist. Moves between sites and conformers are taken to be faster than the step. One calculator jumped between all these structures, which is the likely cause of any warning on its trajectory's energy.", "known_errors": ["Against 15 barriers of small molecules on Ru, Rh, Ir and NiAl, derived from measurements (three are those of functionals that match molecular beams, one of them RPBE), the mean absolute error was 0.41 eV (46% of the mean size) in rev-vdW-DF2, 0.50 (55%) in r²SCAN+rVV10, 0.35 (39%) in optB88-vdW and 0.16 (18%) in RPBE. On average rev-vdW-DF2 put the 7 from the gas 0.56 eV (77%) too low, the 5 splittings on the surface 0.29 eV (31%) too low and the 3 recombinations 0.28 eV (22%) too high. In rev-vdW-DF2, 29 differences between them of over 0.2 eV (0.87 on average) were 58% off, and 86% had the right sign. So rev-vdW-DF2 missed our pass mark (0.2 eV and 25%, with differences under 50% off and 85% right in sign). RPBE met it. Trends between faces are barely tested. No measured case had a halogen, a precursor or a large ligand, or was on Mo or a silicide.", "A random 162 steps were searched again on PET-MAD alone, about three times as hard and from another seed. In rev-vdW-DF2 its top was over 0.1 eV lower (about 14% of a typical barrier) in 24, and that much higher in 11. Only 10 of the lower ones were converged saddles that lead to the products, and those were at most 0.5 eV lower.", "As a test of the program alone, VASP made r²SCAN+rVV10 single points on the same structures for 1099 steps of smaller fragments without spin. Its barriers differed from our DFT code's by a mean 0.004 eV (0.6% of their mean size), and by at most 0.03."], "outcome": "The top is a saddle that was converged on DFT's forces, with a negative curvature along its mode. DFT relaxations from its two sides gave the structures before and after it. Those could stop at 0.05 eV/Å, so either may be a shelf and no true minimum.", "top_above_the_reactants_eV": {"rev-vdW-DF2": 0.15, "r²SCAN+rVV10": 0.18, "optB88-vdW": 0.13, "RPBE": 0.15, "range": "0.05 eV, 33% of their mean size (0.05 eV without RPBE)"}, "reaction_energy_eV": {"rev-vdW-DF2": -0.31, "r²SCAN+rVV10": -0.27, "optB88-vdW": -0.35, "RPBE": -0.2, "range": "0.15 eV, 53% of their mean size (0.08 eV without RPBE)", "signs": "agree"}, "rates": {"about": "By transition-state theory, at kT/h over the highest in free energy of the top and the two sides, with no tunnelling, diffusion or count of equivalent paths. Where two fragments meet, a constant is per site, and is to be multiplied by both coverages. The adsorbate's atoms vibrate harmonically on a rigid slab, with imaginary modes and those under 50 cm⁻¹ raised to that, which understates the entropy of what is loosely bound.", "°C": [200, 300, 400], "forward": {"rev-vdW-DF2_zero_point_change_to_the_top_eV": 0.0, "rev-vdW-DF2_prefactor_over_the_top_at_300_°C_per_s": "2.2e+12", "log10_rate_constant_per_s": {"rev-vdW-DF2": [10.8, 11.1, 11.3], "r²SCAN+rVV10": [10.5, 10.8, 11.1], "optB88-vdW": [11.0, 11.2, 11.4], "RPBE": [10.8, 11.1, 11.3], "range": [0.5, 0.4, 0.3], "range_without_RPBE": [0.5, 0.4, 0.3]}}, "backward": {"rev-vdW-DF2_zero_point_change_to_the_top_eV": 0.0, "rev-vdW-DF2_prefactor_over_the_top_at_300_°C_per_s": "2.0e+12", "log10_rate_constant_per_s": {"rev-vdW-DF2": [7.4, 8.3, 8.9], "r²SCAN+rVV10": [7.6, 8.4, 9.0], "optB88-vdW": [7.2, 8.1, 8.7], "RPBE": [8.5, 9.2, 9.7], "range": [1.3, 1.1, 1.0], "range_without_RPBE": [0.4, 0.3, 0.3]}}}, "in_rev-vdW-DF2": {"apart": {"SiBr2I*": "Br to 1 Mo; Si to 1 Mo and 1 Si; I to 1 Mo", "SiBr2*": "Br to 1 Mo (×2); Si to 2 Mo and 2 Si", "I*": "I to 1 Mo"}, "along_the_path": {"before": {"eV_against_the_top_on_the_structures_mesh": -0.11, "parting_Si2–I4_Å": 2.83, "bonded": "Br to 1 Mo; Si to 1 Mo and 1 Si; I to 1 Mo"}, "top": {"eV_against_the_top_on_the_structures_mesh": 0.0, "parting_Si2–I4_Å": 3.81, "bonded": "Br to 1 Mo; Si to 1 Mo and 1 Si; I to 1 Mo"}, "after": {"eV_against_the_top_on_the_structures_mesh": -0.31, "parting_Si2–I4_Å": 6.0, "bonded": "Br to 1 Mo; Si to 2 Mo and 2 Si; I to 1 Mo"}}, "at_the_top": {"bonds_to_the_slab_Å": {"Br1–Mo(s)": [2.76], "Si2–Mo(s)": [2.41], "Si2–Si(s)": [2.78], "I4–Mo(s)": [2.79]}, "own_bonds_Å": {"Br1–Si2": 2.49, "Si2–Br3": 2.24}, "bader_charge_e": -0.63, "bader_charges_e": {"Br1": -0.49, "Si2": 0.89, "Br3": -0.62, "I4": -0.41}, "work_function_eV": {"clean": 4.45, "with_it": 4.93}, "d_band_centre_of_the_bonded_atoms_when_clean_eV": -0.11, "largest_move_of_a_slab_atom_Å": 0.12, "wavenumbers_cm-1": "21i 29 34 44 67 87 114 121 126 137 239 448", "structure_Å": "Br1 0.00 0.00 2.53; Si2 1.85 -1.63 2.12; Br3 2.83 -1.40 4.13; I4 -1.22 -3.81 2.71; Mo(s) -0.85 0.45 -0.06; Si(s) 1.75 0.10 -0.06; Mo(s) 2.48 -2.43 -0.06; Mo(s) -1.72 -3.95 -0.03"}}, "notes": ["Past the top further bonds part, to give SiBr* + Br* + I*, so the path doesn't end at the equation's products, and any backward rate follows only from detailed balance."], "run_times": ["a search for a fragment's poses with the learned potential PET-MAD (88 atoms): 372 s on 16 vCPUs (AMD EPYC).", "a search for a step's saddles with the learned potential PET-MAD (88 atoms): 408 s on 16 vCPUs (Intel Xeon).", "rev-vdW-DF2 search for a saddle and its ends in our DFT code, with the learned potential PET-MAD choosing the steps, 2 runs (88 atoms): 222 to 800 s each on 16 vCPUs (AMD EPYC, Intel Xeon).", "rev-vdW-DF2 relaxation of a slab in our DFT code (84 atoms): 23 s on 16 vCPUs (AMD EPYC).", "rev-vdW-DF2 single point on a slab in our DFT code, with a search for lower electronic states, 3 runs (84 to 88 atoms): 23 to 313 s each on 16 vCPUs (AMD EPYC).", "r²SCAN+rVV10 single point on a slab in our DFT code, with a search for lower electronic states, 2 runs (84 to 88 atoms): 89 to 229 s each on 16 vCPUs (AMD EPYC, Intel Xeon).", "optB88-vdW single point on a slab in our DFT code, with a search for lower electronic states, 2 runs (84 to 88 atoms): 34 to 64 s each on 16 vCPUs (AMD EPYC, Intel Xeon).", "RPBE single point on a slab in our DFT code, with a search for lower electronic states, 2 runs (84 to 88 atoms): 37 to 115 s each on 16 vCPUs (AMD EPYC, Intel Xeon).", "searches for saddles and their ends with a learned potential, and not DFT (88 atoms): 17 s on one shared H100.", "rev-vdW-DF2 force constants of an adsorbate by finite differences in our DFT code (88 atoms): 557 s on 16 vCPUs (Intel Xeon)."]}